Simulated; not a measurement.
{"series": "dissociative adsorption, as the face changes (reaction: Bi(CH₃)₃(g) → Bi(CH₃)₂* + CH₃*; crystal: InP; cover of the other sites: none)", "what_changes": "the face", "about": "These values are gathered from the members' own records, and the series may have further members that aren't given here. A pair of members is compared in the methods that have both. The methods disagree on it if two put it in opposite orders, each by more than any stated margin, and it's otherwise too close to tell if one is within that margin. Signs are counted likewise. A percentage is null where the mean size is within the margin. Agreement between methods doesn't show that they're right.", "quantities": [{"quantity": "the barrier from the lowest earlier minimum on the surface to the saddle, in eV", "methods_and_checks": ["Plane-wave PAW DFT on slabs in VASP 6.6.1, with no zero-point terms. A learned potential proposed the structures, r²SCAN+rVV10 converged them, and any other method is a single point on those. This sort of step missed our check against measurements. Against 3 measured activation energies of hydrides' and HCl's sticking on Si(001) and Ge(001), with zero-point terms added and the lowest of our mechanisms for each, r²SCAN+rVV10 was off by 0.33 eV on average (98% of their mean size), and too low in each. On the same structures the error was 0.26 eV (77%) in HSE06-D3(BJ), 0.21 eV (62%) in rev-vdW-DF2, 0.19 eV (57%) in RPBE. An apparent activation energy of sticking is only a rough measure of the saddle's energy from the gas. These checks, and any counts of repeated searches, are from calculations in our DFT code, another code. On our DFT code's structures for 81 cases, VASP's barriers and energies differed from that code's by a mean 0.016 eV in r²SCAN+rVV10 (1.4% of their mean size), by 0.009 eV or less in HSE06-D3(BJ) and RPBE (under 1%), and by 0.031 eV in rev-vdW-DF2 (3%). In the 38 quickest of 64 cases that were repeated whole, r²SCAN+rVV10's values differed by a median 0.013 eV (1%). But three of those searches ended with another path or site, and had values up to fourfold, or 1.5 eV, apart. RPBE has no dispersion term, so can put a state that dispersion binds, as it does a large adsorbed molecule, far too high. The methods' agreement is therefore also counted without it."], "members": [{"member": "(001)-2×4 with mixed dimers, at the two atoms of one dimer (bare In and bare P)", "r²SCAN+rVV10": 2.12, "HSE06-D3(BJ)": 2.26, "rev-vdW-DF2": 1.93, "RPBE": 2.06}, {"member": "(110), at two bonded surface atoms (bare In and bare P)", "note": "Its reaction energy is for the product in which Bi(CH₃)₂ goes to the In atom and CH₃ to the P atom, and its other values are for a path on which Bi(CH₃)₂ goes to the P atom and CH₃ to the In atom.", "r²SCAN+rVV10": 1.31, "HSE06-D3(BJ)": 1.39, "rev-vdW-DF2": 1.25, "RPBE": 1.25}], "agreement": {"margin": 0.03, "all methods but RPBE": {"on_each_member's_sign": {"agree": 2, "disagree": 0}, "on_each_pair's_order": {"agree": 1, "disagree": 0}}, "all methods": {"on_each_member's_sign": {"agree": 2, "disagree": 0}, "on_each_pair's_order": {"agree": 1, "disagree": 0}}, "HSE06-D3(BJ) against r²SCAN+rVV10": {"on_each_member's_sign": {"agree": 2, "disagree": 0}, "on_each_pair's_order": {"agree": 1, "disagree": 0}, "mean_difference": 0.11, "mean_absolute_difference_as_percent_of_the_mean_size": 6.4, "mean_absolute_difference_in_changes_between_members_as_percent_of_their_mean_size": 7.4}, "rev-vdW-DF2 against r²SCAN+rVV10": {"on_each_member's_sign": {"agree": 2, "disagree": 0}, "on_each_pair's_order": {"agree": 1, "disagree": 0}, "mean_difference": -0.125, "mean_absolute_difference_as_percent_of_the_mean_size": 7.3, "mean_absolute_difference_in_changes_between_members_as_percent_of_their_mean_size": 16.0}, "RPBE against r²SCAN+rVV10": {"on_each_member's_sign": {"agree": 2, "disagree": 0}, "on_each_pair's_order": {"agree": 1, "disagree": 0}, "mean_difference": -0.06, "mean_absolute_difference_as_percent_of_the_mean_size": 3.5, "mean_absolute_difference_in_changes_between_members_as_percent_of_their_mean_size": 0.0}}}, {"quantity": "the largest rise on the whole way from the reactants to the products, any desorption included, in eV", "methods_and_checks": ["Plane-wave PAW DFT on slabs in VASP 6.6.1, with no zero-point terms. A learned potential proposed the structures, r²SCAN+rVV10 converged them, and any other method is a single point on those. This sort of step missed our check against measurements. Against 3 measured activation energies of hydrides' and HCl's sticking on Si(001) and Ge(001), with zero-point terms added and the lowest of our mechanisms for each, r²SCAN+rVV10 was off by 0.33 eV on average (98% of their mean size), and too low in each. On the same structures the error was 0.26 eV (77%) in HSE06-D3(BJ), 0.21 eV (62%) in rev-vdW-DF2, 0.19 eV (57%) in RPBE. An apparent activation energy of sticking is only a rough measure of the saddle's energy from the gas. These checks, and any counts of repeated searches, are from calculations in our DFT code, another code. On our DFT code's structures for 81 cases, VASP's barriers and energies differed from that code's by a mean 0.016 eV in r²SCAN+rVV10 (1.4% of their mean size), by 0.009 eV or less in HSE06-D3(BJ) and RPBE (under 1%), and by 0.031 eV in rev-vdW-DF2 (3%). In the 38 quickest of 64 cases that were repeated whole, r²SCAN+rVV10's values differed by a median 0.013 eV (1%). But three of those searches ended with another path or site, and had values up to fourfold, or 1.5 eV, apart. RPBE has no dispersion term, so can put a state that dispersion binds, as it does a large adsorbed molecule, far too high. The methods' agreement is therefore also counted without it."], "members": [{"member": "(001)-2×4 with mixed dimers, at the two atoms of one dimer (bare In and bare P)", "r²SCAN+rVV10": 2.12, "HSE06-D3(BJ)": 2.26, "rev-vdW-DF2": 1.93, "RPBE": 2.06}, {"member": "(110), at two bonded surface atoms (bare In and bare P)", "note": "Its reaction energy is for the product in which Bi(CH₃)₂ goes to the In atom and CH₃ to the P atom, and its other values are for a path on which Bi(CH₃)₂ goes to the P atom and CH₃ to the In atom.", "r²SCAN+rVV10": 1.31, "HSE06-D3(BJ)": 1.39, "rev-vdW-DF2": 1.25, "RPBE": 1.25}], "agreement": {"margin": 0.03, "all methods but RPBE": {"on_each_member's_sign": {"agree": 2, "disagree": 0}, "on_each_pair's_order": {"agree": 1, "disagree": 0}}, "all methods": {"on_each_member's_sign": {"agree": 2, "disagree": 0}, "on_each_pair's_order": {"agree": 1, "disagree": 0}}, "HSE06-D3(BJ) against r²SCAN+rVV10": {"on_each_member's_sign": {"agree": 2, "disagree": 0}, "on_each_pair's_order": {"agree": 1, "disagree": 0}, "mean_difference": 0.11, "mean_absolute_difference_as_percent_of_the_mean_size": 6.4, "mean_absolute_difference_in_changes_between_members_as_percent_of_their_mean_size": 7.4}, "rev-vdW-DF2 against r²SCAN+rVV10": {"on_each_member's_sign": {"agree": 2, "disagree": 0}, "on_each_pair's_order": {"agree": 1, "disagree": 0}, "mean_difference": -0.125, "mean_absolute_difference_as_percent_of_the_mean_size": 7.3, "mean_absolute_difference_in_changes_between_members_as_percent_of_their_mean_size": 16.0}, "RPBE against r²SCAN+rVV10": {"on_each_member's_sign": {"agree": 2, "disagree": 0}, "on_each_pair's_order": {"agree": 1, "disagree": 0}, "mean_difference": -0.06, "mean_absolute_difference_as_percent_of_the_mean_size": 3.5, "mean_absolute_difference_in_changes_between_members_as_percent_of_their_mean_size": 0.0}}}, {"quantity": "the saddle's energy from the gas, in eV", "methods_and_checks": ["Plane-wave PAW DFT on slabs in VASP 6.6.1, with no zero-point terms. A learned potential proposed the structures, r²SCAN+rVV10 converged them, and any other method is a single point on those. This sort of step missed our check against measurements. Against 3 measured activation energies of hydrides' and HCl's sticking on Si(001) and Ge(001), with zero-point terms added and the lowest of our mechanisms for each, r²SCAN+rVV10 was off by 0.33 eV on average (98% of their mean size), and too low in each. On the same structures the error was 0.26 eV (77%) in HSE06-D3(BJ), 0.21 eV (62%) in rev-vdW-DF2, 0.19 eV (57%) in RPBE. An apparent activation energy of sticking is only a rough measure of the saddle's energy from the gas. These checks, and any counts of repeated searches, are from calculations in our DFT code, another code. On our DFT code's structures for 81 cases, VASP's barriers and energies differed from that code's by a mean 0.016 eV in r²SCAN+rVV10 (1.4% of their mean size), by 0.009 eV or less in HSE06-D3(BJ) and RPBE (under 1%), and by 0.031 eV in rev-vdW-DF2 (3%). In the 38 quickest of 64 cases that were repeated whole, r²SCAN+rVV10's values differed by a median 0.013 eV (1%). But three of those searches ended with another path or site, and had values up to fourfold, or 1.5 eV, apart. RPBE has no dispersion term, so can put a state that dispersion binds, as it does a large adsorbed molecule, far too high. The methods' agreement is therefore also counted without it."], "members": [{"member": "(001)-2×4 with mixed dimers, at the two atoms of one dimer (bare In and bare P)", "r²SCAN+rVV10": 1.51, "HSE06-D3(BJ)": 1.48, "rev-vdW-DF2": 1.4, "RPBE": 1.97}, {"member": "(110), at two bonded surface atoms (bare In and bare P)", "note": "Its reaction energy is for the product in which Bi(CH₃)₂ goes to the In atom and CH₃ to the P atom, and its other values are for a path on which Bi(CH₃)₂ goes to the P atom and CH₃ to the In atom.", "r²SCAN+rVV10": 0.41, "HSE06-D3(BJ)": 0.23, "rev-vdW-DF2": 0.47, "RPBE": 1.26}], "agreement": {"margin": 0.03, "all methods but RPBE": {"on_each_member's_sign": {"agree": 2, "disagree": 0}, "on_each_pair's_order": {"agree": 1, "disagree": 0}}, "all methods": {"on_each_member's_sign": {"agree": 2, "disagree": 0}, "on_each_pair's_order": {"agree": 1, "disagree": 0}}, "HSE06-D3(BJ) against r²SCAN+rVV10": {"on_each_member's_sign": {"agree": 2, "disagree": 0}, "on_each_pair's_order": {"agree": 1, "disagree": 0}, "mean_difference": -0.105, "mean_absolute_difference_as_percent_of_the_mean_size": 10.9, "mean_absolute_difference_in_changes_between_members_as_percent_of_their_mean_size": 13.6}, "rev-vdW-DF2 against r²SCAN+rVV10": {"on_each_member's_sign": {"agree": 2, "disagree": 0}, "on_each_pair's_order": {"agree": 1, "disagree": 0}, "mean_difference": -0.025, "mean_absolute_difference_as_percent_of_the_mean_size": 8.9, "mean_absolute_difference_in_changes_between_members_as_percent_of_their_mean_size": 15.5}, "RPBE against r²SCAN+rVV10": {"on_each_member's_sign": {"agree": 2, "disagree": 0}, "on_each_pair's_order": {"agree": 1, "disagree": 0}, "mean_difference": 0.655, "mean_absolute_difference_as_percent_of_the_mean_size": 68.2, "mean_absolute_difference_in_changes_between_members_as_percent_of_their_mean_size": 35.5}}}, {"quantity": "the adsorption energy, in eV", "methods_and_checks": ["Plane-wave PAW DFT on slabs in VASP 6.6.1, with no zero-point terms. A learned potential proposed the structures, r²SCAN+rVV10 converged them, and any other method is a single point on those. This sort of step missed our check against measurements. Against 3 measured activation energies of hydrides' and HCl's sticking on Si(001) and Ge(001), with zero-point terms added and the lowest of our mechanisms for each, r²SCAN+rVV10 was off by 0.33 eV on average (98% of their mean size), and too low in each. On the same structures the error was 0.26 eV (77%) in HSE06-D3(BJ), 0.21 eV (62%) in rev-vdW-DF2, 0.19 eV (57%) in RPBE. An apparent activation energy of sticking is only a rough measure of the saddle's energy from the gas. These checks, and any counts of repeated searches, are from calculations in our DFT code, another code. On our DFT code's structures for 81 cases, VASP's barriers and energies differed from that code's by a mean 0.016 eV in r²SCAN+rVV10 (1.4% of their mean size), by 0.009 eV or less in HSE06-D3(BJ) and RPBE (under 1%), and by 0.031 eV in rev-vdW-DF2 (3%). In the 38 quickest of 64 cases that were repeated whole, r²SCAN+rVV10's values differed by a median 0.013 eV (1%). But three of those searches ended with another path or site, and had values up to fourfold, or 1.5 eV, apart. RPBE has no dispersion term, so can put a state that dispersion binds, as it does a large adsorbed molecule, far too high. The methods' agreement is therefore also counted without it."], "members": [{"member": "(001)-2×4 with mixed dimers, at the two atoms of one dimer (bare In and bare P)", "r²SCAN+rVV10": -0.62, "HSE06-D3(BJ)": -0.78, "rev-vdW-DF2": -0.53, "RPBE": -0.09}, {"member": "(110), at two bonded surface atoms (bare In and bare P)", "note": "Its reaction energy is for the product in which Bi(CH₃)₂ goes to the In atom and CH₃ to the P atom, and its other values are for a path on which Bi(CH₃)₂ goes to the P atom and CH₃ to the In atom.", "r²SCAN+rVV10": -0.9, "HSE06-D3(BJ)": -1.15, "rev-vdW-DF2": -0.78, "RPBE": 0.01}], "agreement": {"margin": 0.03, "all methods but RPBE": {"on_each_member's_sign": {"agree": 2, "disagree": 0}, "on_each_pair's_order": {"agree": 1, "disagree": 0}}, "all methods": {"on_each_member's_sign": {"agree": 1, "disagree": 0, "too_close_to_tell": 1}, "on_each_pair's_order": {"agree": 0, "disagree": 1}}, "HSE06-D3(BJ) against r²SCAN+rVV10": {"on_each_member's_sign": {"agree": 2, "disagree": 0}, "on_each_pair's_order": {"agree": 1, "disagree": 0}, "mean_difference": -0.205, "mean_absolute_difference_as_percent_of_the_mean_size": 27.0, "mean_absolute_difference_in_changes_between_members_as_percent_of_their_mean_size": 32.1}, "rev-vdW-DF2 against r²SCAN+rVV10": {"on_each_member's_sign": {"agree": 2, "disagree": 0}, "on_each_pair's_order": {"agree": 1, "disagree": 0}, "mean_difference": 0.105, "mean_absolute_difference_as_percent_of_the_mean_size": 13.8, "mean_absolute_difference_in_changes_between_members_as_percent_of_their_mean_size": 10.7}, "RPBE against r²SCAN+rVV10": {"on_each_member's_sign": {"agree": 1, "disagree": 0, "too_close_to_tell": 1}, "on_each_pair's_order": {"agree": 0, "disagree": 1}, "mean_difference": 0.72, "mean_absolute_difference_as_percent_of_the_mean_size": 94.7, "mean_absolute_difference_in_changes_between_members_as_percent_of_their_mean_size": 135.7}}}, {"quantity": "the reaction energy, in eV", "methods_and_checks": ["Plane-wave PAW DFT on slabs in VASP 6.6.1, with no zero-point terms. A learned potential proposed the structures, r²SCAN+rVV10 converged them, and any other method is a single point on those. This sort of step missed our check against measurements. Against 3 measured activation energies of hydrides' and HCl's sticking on Si(001) and Ge(001), with zero-point terms added and the lowest of our mechanisms for each, r²SCAN+rVV10 was off by 0.33 eV on average (98% of their mean size), and too low in each. On the same structures the error was 0.26 eV (77%) in HSE06-D3(BJ), 0.21 eV (62%) in rev-vdW-DF2, 0.19 eV (57%) in RPBE. An apparent activation energy of sticking is only a rough measure of the saddle's energy from the gas. These checks, and any counts of repeated searches, are from calculations in our DFT code, another code. On our DFT code's structures for 81 cases, VASP's barriers and energies differed from that code's by a mean 0.016 eV in r²SCAN+rVV10 (1.4% of their mean size), by 0.009 eV or less in HSE06-D3(BJ) and RPBE (under 1%), and by 0.031 eV in rev-vdW-DF2 (3%). In the 38 quickest of 64 cases that were repeated whole, r²SCAN+rVV10's values differed by a median 0.013 eV (1%). But three of those searches ended with another path or site, and had values up to fourfold, or 1.5 eV, apart. RPBE has no dispersion term, so can put a state that dispersion binds, as it does a large adsorbed molecule, far too high. The methods' agreement is therefore also counted without it."], "members": [{"member": "(001)-2×4 with mixed dimers, at the two atoms of one dimer (bare In and bare P)", "r²SCAN+rVV10": -1.34, "HSE06-D3(BJ)": -1.56, "rev-vdW-DF2": -1.25, "RPBE": -0.74}, {"member": "(110), at two bonded surface atoms (bare In and bare P)", "note": "Its reaction energy is for the product in which Bi(CH₃)₂ goes to the In atom and CH₃ to the P atom, and its other values are for a path on which Bi(CH₃)₂ goes to the P atom and CH₃ to the In atom.", "r²SCAN+rVV10": -1.55, "HSE06-D3(BJ)": -1.86, "rev-vdW-DF2": -1.46, "RPBE": -0.45}], "agreement": {"margin": 0.03, "all methods but RPBE": {"on_each_member's_sign": {"agree": 2, "disagree": 0}, "on_each_pair's_order": {"agree": 1, "disagree": 0}}, "all methods": {"on_each_member's_sign": {"agree": 2, "disagree": 0}, "on_each_pair's_order": {"agree": 0, "disagree": 1}}, "HSE06-D3(BJ) against r²SCAN+rVV10": {"on_each_member's_sign": {"agree": 2, "disagree": 0}, "on_each_pair's_order": {"agree": 1, "disagree": 0}, "mean_difference": -0.265, "mean_absolute_difference_as_percent_of_the_mean_size": 18.3, "mean_absolute_difference_in_changes_between_members_as_percent_of_their_mean_size": 42.9}, "rev-vdW-DF2 against r²SCAN+rVV10": {"on_each_member's_sign": {"agree": 2, "disagree": 0}, "on_each_pair's_order": {"agree": 1, "disagree": 0}, "mean_difference": 0.09, "mean_absolute_difference_as_percent_of_the_mean_size": 6.2, "mean_absolute_difference_in_changes_between_members_as_percent_of_their_mean_size": 0.0}, "RPBE against r²SCAN+rVV10": {"on_each_member's_sign": {"agree": 2, "disagree": 0}, "on_each_pair's_order": {"agree": 0, "disagree": 1}, "mean_difference": 0.85, "mean_absolute_difference_as_percent_of_the_mean_size": 58.8, "mean_absolute_difference_in_changes_between_members_as_percent_of_their_mean_size": 238.1}}}]}